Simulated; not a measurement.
{"formula": "Rb4Ac3PuS8", "space_group": "R-3m", "property": "effective masses", "method": {"name": "r²SCAN+rVV10 without spin–orbit coupling or phonons, as the bare bands' conductivity masses, averaged over each edge's carriers at 300 K", "program": "The DFT code and BoltzTraP2 26.3.1"}, "notes": ["A carrier's mass is the harmonic mean over directions.", "The distance to the next band is the least at one k-point, among the states within 0.1 eV of the edge.", "The masses are averaged over magnetic domains.", "A density-of-states mass is that of one band with both spins which would hold as many carriers.", "The moments are held in their order, which a real crystal may have lost at 300 K. Another order, even of nearly the same energy, can halve or double a heavy mass.", "Values are capped at 50 mₑ. A heavier mass is only rough, and the interpolation's noise can make it far too light.", "The calculated cell is nearly 4 copies of a smaller one. That folds the bands, so the next band can be the same one, brought from another wavevector.", "In reality an actinide's 5f bands are much changed by spin–orbit coupling and by correlation, which are left out, so the figures for any edge that is made of them are only a rough guide.", "The remaining notes are on the crystal's structure and ground state.", "A partly filled 5f shell has several states in r²SCAN, and a calculation can end in one that is up to 0.1 eV per atom above the lowest, with another gap and another ranking of the magnetic orders.", "r²SCAN puts the filled 5f levels of plutonium too high and the empty ones too low, so the real gap may be much wider than r²SCAN's.", "With spin–orbit coupling a gap in r²SCAN+rVV10 is usually too narrow, so it needn't be nearer the real one than the gap without.", "r²SCAN+rVV10 can choose the wrong magnetic order, or give one to a crystal that really has none."], "caution": "Some of these results are doubtful; see the notes after them.", "structure": {"cell": {"a": 8.741, "c": 22.847}, "sites": [["Rb", "3a", 0, 0, 0], ["Rb", "9e", 0.5, 0, 0], ["Ac", "9d", 0.5, 0, 0.5], ["Pu", "3b", 0, 0, 0.5], ["S", "6c", 0, 0, 0.2365], ["S", "18h", 0.1603, 0.8397, 0.5674]], "relaxed_in": "r²SCAN+rVV10", "starting_structure": "a calculated one from the Alexandria database"}, "values": {"electron_mass_mₑ": 13, "electron_masses_by_direction_mₑ": {"in the ab plane": 8.7, "along c": "over 50"}, "electron_density_of_states_mass_mₑ": 8.2, "effective_density_of_conduction_states_at_300_K_per_cm3": 5.9e+20, "distance_to_the_next_conduction_band_of_its_spin_eV": 0.0, "distance_to_the_conduction_bottom_of_the_other_spin_eV": 0.7, "hole_mass_mₑ": "over 50", "hole_masses_by_direction_mₑ": {"in the ab plane": "over 50", "along c": "over 50"}, "hole_density_of_states_mass_mₑ": 12, "effective_density_of_valence_states_at_300_K_per_cm3": 1.1e+21, "distance_to_the_next_valence_band_of_its_spin_eV": 0.12, "distance_to_the_valence_top_of_the_other_spin_eV": 1.49}, "ground_state": {"method": "r²SCAN+rVV10", "program": "dft", "energy_above_hull_meV_per_atom": 10, "magnetic_order": "ferromagnetic", "kind_of_order_is_decided_in_this_method": false}, "notes_on_the_results": {"notes": ["Electrons: 8.65 mₑ in the ab plane and over 140 along c, with a harmonic mean of 12.6. Their density-of-states mass, that of one band with both spins which would hold as many carriers as all their valleys do, is 8.24 mₑ. At the edge's own wavevector, the next band of its spin lies 0.15 eV higher. Among the states within 0.1 eV of the edge, that vertical distance falls to zero. The other spin's edge lies about 0.70 eV higher.", "Holes: 270 mₑ in the ab plane and 1000 along c, with a harmonic mean of 360. Their density-of-states mass, that of one band with both spins which would hold as many carriers as all their valleys do, is 12.2 mₑ. At the edge's own wavevector, the next band of its spin lies 0.12 eV lower. Among the states within 0.1 eV of the edge, that vertical distance is no smaller. The other spin's edge lies about 1.49 eV lower.", "The gap of these bands, 0.97 eV, is well under HSE06's, 2.84, so their edges may be other states than the real ones, or have other shapes.", "The remaining notes are on the crystal's structure and ground state.", "The ground state's moments on plutonium are the spins alone, without the orbital moments that spin–orbit coupling brings. The real moments on plutonium, and their order, may be quite different, or they may vanish.", "The magnetic order is undecided, since the lowest states are too close to rank with confidence."], "on_the_method": {"known_error": "We have no test on magnets or on bands as narrow as its electrons' and holes', whose masses depend strongly on the functional, and whose real carriers often hop as small polarons."}}, "run_times": {"this_property": ["r²SCAN+rVV10 single point with band energies, 5 runs (16 atoms, 72 k-points, spin-polarised): from 2.0 min (bands at 1 k-point) to 5.4 min (bands at 320 k-points) on 16 vCPUs (Intel Xeon), summing to 18 min.", "BoltzTraP2, band interpolation and Boltzmann transport (16 atoms, 5 bands, 226 irreducible k-points): 3 s on 4 vCPUs (Intel Xeon).", "Together these used 4.7 vCPU-hours."]}}